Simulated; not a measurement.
{"formula": "Na2BaSi4", "space_group": "Ima2", "property": "band gap", "method": {"name": "HSE06, without phonons or spin–orbit coupling, but for the values that name the coupling", "program": "dft", "known_error": "In our tests on 150 semiconductors to which it gave 1 to 4 eV, HSE06 missed the measured gap by 0.3 eV on average, and was up to about 1 eV too narrow in ionic ones."}, "notes": ["Coordinates of k are in the reciprocal axes of the conventional cell."], "structure": {"cell": {"a": 9.521, "b": 18.062, "c": 8.566}, "sites": [["Na", "4a", 0, 0, 0], ["Na", "4b", 0.25, 0.1243, 0.1659], ["Na", "8c", 0.0331, 0.226, 0.5021], ["Ba", "4a", 0, 0, 0.4995], ["Ba", "4b", 0.25, 0.6669, 0.3312], ["Si", "4b", 0.25, 0.0273, 0.7777], ["Si", "4b", 0.25, 0.1187, 0.5752], ["Si", "4b", 0.25, 0.5468, 0.7246], ["Si", "4b", 0.25, 0.635, 0.9376], ["Si", "8c", 0.1214, 0.6596, 0.7043], ["Si", "8c", 0.1222, 0.1405, 0.8106]], "relaxed_in": "r²SCAN", "starting_structure": "a measured one from the Crystallography Open Database"}, "values": {"band_gap_eV": 1.56, "gap_type": "indirect", "valence_top_at": "Γ", "conduction_bottom_at": "zone-boundary point k = (0, 0.5, 0.5)", "least_direct_gap_eV": 1.7, "least_direct_gap_at": "Γ", "band_gap_with_spin_orbit_eV": 1.56}, "ground_state": {"method": "r²SCAN", "program": "dft", "energy_above_hull_meV_per_atom": 0, "band_gap_eV": 1.3, "magnetic_order": "none"}, "notes_on_the_results": {"notes": ["Spin–orbit coupling doesn't change the gap in r²SCAN on this structure, and so is taken not to change HSE06's."]}, "run_times": {"this_property": ["HSE06 single point with band energies (28 atoms, 3×3×3 k-mesh, bands at 7 k-points): 2.1 min on 32 vCPUs (AMD EPYC).", "r²SCAN+SOC single point with band energies (28 atoms, 16 k-points, with a search for the band edges over many further k-points): 3.2 min on 16 vCPUs (AMD EPYC).", "Together these used 2.0 vCPU-hours.", "Of these, the runs added for a study of the band edges with spin–orbit coupling (methods run: r²SCAN+SOC) used 51 vCPU-minutes.", "A calculation may also rest on runs that weren't added for it."]}}